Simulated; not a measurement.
{"formula": "PrRu4P12", "space_group": "Im-3", "property": "the elastic constants, and the bulk, shear and Young's moduli", "method": {"name": "small strains, starting from the crystal as relaxed in vdW-DF2", "program": "VASP 6.6.1", "run_in": "vdW-DF2", "as_run": ["VASP strained the relaxed crystal, in vdW-DF2."], "in_general": "The cell is strained slightly along each independent direction, its atoms are relaxed, and the elastic constants are read from the stresses, in the ground state's own method and magnetic order. The moduli are Hill's means for a dense polycrystal at 0 K. They say how a perfect crystal gives at first, and nothing of when it yields or breaks. Our DFT code, VASP or ABINIT gives the forces and stresses, and our own scripts fit the constants to them. Outside our DFT code they also relax the atoms, and they correct VASP's stress for its cutoff.", "caveats": ["Our PAW files hold the 4f electrons of Pr in the core, as those of a trivalent ion, so its 4f moments and levels are left out unless a method treats that shell by name."]}, "notes": ["VASP strained the relaxed crystal, in vdW-DF2."], "structure": {"cell": {"a": 8.348}, "sites": [["Pr", "2a", 0, 0, 0], ["Ru", "8c", 0.25, 0.25, 0.25], ["P", "24g", 0, 0.1415, 0.3571]], "relaxed_in": "vdW-DF2", "starting_structure": "a calculated one from the Materials Project"}, "values": {"bulk_modulus_in_GPa": 122, "shear_modulus_in_GPa": 87, "Young's_modulus_in_GPa": 210}, "notes_on_the_results": {"notes": ["Elastic constants in GPa (atoms relaxed under strains of about 2%): C₁₁ = 234, C₁₂ = 66.4, C₄₄ = 88.7.", "A polycrystal, by Hill's mean: bulk modulus 122 GPa, shear modulus 86.6 GPa, Young's modulus 210 GPa, Poisson's ratio 0.21."]}, "run_times": {"this_calculation": ["The learned potential PET-OMat, finite-difference Hessian to precondition DFT's relaxation, 2 runs (17 atoms): 11 to 12 s each on 4 vCPUs (AMD EPYC).", "VASP, vdW-DF2 relaxation in a fixed cell for the elastic constants, 2 runs (17 atoms, 8×8×8 k-mesh, 3 steps): 12 to 13 min each on 32 vCPUs (Intel Xeon).", "Together these used 14 vCPU-hours."]}}